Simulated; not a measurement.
{"formula": "Fe6Zn2CN", "space_group": "C2/m", "property": "magnetic ground state among collinear orders", "method": {"name": "r²SCAN", "program": "dft", "known_error": "On metals of V to Ni other than oxides and halides in our tests, it told rightly whether a magnet has a net moment or is an antiferromagnet in 82 of 96, made strong magnets' net moments 14% too large on average, and gave moments to 13 of 22 that have no magnetic order. Its competing phases and elements may have used any of our builds. Put on one zero, their energies agreed within 0.13 meV per atom in nine of ten, but about one magnetic run in fifty ended in another state."}, "notes": ["The moments are spins alone, and a site's is that within a sphere whose radius is about 0.4 of its atom's shortest bond.", "A label such as Fe2 counts that element's sites, in the structure's order.", "Plain r²SCAN's moments in the antiferromagnetic metals that we tested were about right where the measured ones are large, but 1 to 2 μB too high where those are about 2 μB or less. Plain r²SCAN also gives moments, small or large, to many metals that have no magnetic order."], "caution": "Some of these results are doubtful; see the notes after them.", "values": {"magnetic_order": "antiferromagnetic", "kind_of_order_is_decided_in_this_method": true, "net_moment_μB_per_formula_unit": 0.0, "site_moments_μB": {"Fe2": [2.42, -2.42], "Fe1": [2.38, -2.38], "Fe3": [2.4, -2.4]}, "list_of_orders": [{"order": "the ground state's order (spins opposed in half of the Fe2–Fe3 pairs at 2.69 Å, all of the bridged Fe3–Fe3 pairs at 3.79 Å, all of the bridged Fe2–Fe2 pairs at 3.80 Å and all of the Fe1–Fe2 pairs at 3.81 Å)", "energy_meV_per_magnetic_atom": -27}, {"order": "spins opposed in half of the Fe2–Fe3 pairs at 2.69 Å, none of the bridged Fe3–Fe3 pairs at 3.79 Å, all of the bridged Fe2–Fe2 pairs at 3.80 Å and all of the Fe1–Fe2 pairs at 3.81 Å", "energy_meV_per_magnetic_atom": -10.9}, {"order": "parallel spins", "energy_meV_per_magnetic_atom": 0}]}, "structure": {"cell": {"a": 5.55, "b": 5.291, "c": 7.66, "beta": 93.73}, "sites": [["Fe", "4e", 0.25, 0.25, 0], ["Fe", "4f", 0.25, 0.25, 0.5], ["Fe", "4i", 0.0012, 0, 0.7496], ["Zn", "4i", 0.498, 0, 0.2474], ["C", "2a", 0, 0, 0], ["N", "2c", 0, 0, 0.5]], "relaxed_in": "r²SCAN", "starting_structure": "a calculated one, made by putting other elements into a structure from the Materials Project or the Crystallography Open Database and relaxing it with the learned potential PET-OMat"}, "ground_state": {"method": "r²SCAN", "program": "dft", "energy_above_hull_meV_per_atom": 62}, "notes_on_the_results": {"notes": ["By their coarse meshes of k-points, the list's energies can be several meV off.", "The crystal's relaxation began in space group P4/mmm with 10 atoms in the primitive cell, and didn't keep that symmetry.", "Spins are parallel out to 2.65 Å, and opposed in all of the Fe2–Fe3 pairs at 2.77 Å and in all of the Fe1–Fe1 pairs at 2.78 Å. The spins form alternating (1 0 −1) layers, 2.3 Å apart. In the usual tetragonal axes of the undistorted crystal, they are (112) layers. The pairs that N bridges at over 140° are Fe–N–Fe at 3.83 Å (180°), all opposed.", "This is the lowest state found from 26 collinear starts. The list's distances and energies, per Fe, are from rougher runs with fewer k-points, on the structure relaxed from parallel spins. With the two compared states relaxed and with the full k-points, this state lies 58 meV per Fe below parallel spins. The list leaves out further states, from +7.2 up.", "This order ends lower than in the list, after a relaxation that strains the crystal by up to 5.2%."]}}